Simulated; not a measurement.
{"formula": "Sr2CuO2IBr", "space_group": "I4mm", "property": "magnetic ground state among collinear orders", "method": {"name": "r²SCAN+rVV10", "program": "dft", "known_error": "On insulators without a U in our tests, it told rightly whether a magnet has a net moment or is an antiferromagnet in 124 of 135, missed measured ordered moments by 0.4 μB on average, and gave an order to 9 of 22 that really have none. Its competing phases and elements may have used any of our builds. Put on one zero, their energies agreed within 0.13 meV per atom in nine of ten, but about one magnetic run in fifty ended in another state."}, "notes": ["The moments are spins alone, and a site's is that within a sphere whose radius is about 0.4 of its atom's shortest bond.", "The values with spin–orbit coupling rest on a further run, with no atom moved and the spins started along c. All the others leave it out.", "Without a U, the gap in r²SCAN+rVV10 of a compound with moments on an open d shell can be several times too narrow."], "caution": "Some of these results are doubtful; see the notes after them.", "structure": {"cell": {"a": 3.993, "c": 18.622}, "sites": [["Sr", "2a", 0, 0, 0], ["Sr", "2a", 0, 0, 0.178], ["Cu", "2a", 0, 0, 0.5878], ["O", "4b", 0, 0.5, 0.0878], ["I", "2a", 0, 0, 0.4049], ["Br", "2a", 0, 0, 0.751]], "relaxed_in": "r²SCAN+rVV10", "starting_structure": "a calculated one from the Open Quantum Materials Database"}, "values": {"magnetic_order": "antiferromagnetic", "kind_of_order_is_decided_in_this_method": true, "net_moment_μB_per_formula_unit": 0.0, "site_moments_μB": {"Cu": [0.5, -0.5]}, "with_spin_orbit": {"sizes_of_spin_moments_μB": {"Cu": 0.5}}, "without_it_on_the_same_k_points": {"sizes_of_spin_moments_μB": {"Cu": 0.5}}, "list_of_orders": [{"order": "the ground state's order (spins opposed in all of the Cu–Cu pairs at 3.99 Å and half at 9.76 Å)", "energy_meV_per_magnetic_atom": -79}, {"order": "spins opposed in none of the Cu–Cu pairs at 3.99 Å and all at 9.76 Å (0.2 μB on Cu)", "energy_meV_per_magnetic_atom": -0.1}, {"order": "parallel spins (0.1 μB on Cu)", "energy_meV_per_magnetic_atom": 0}, {"order": "no moments", "energy_meV_per_magnetic_atom": 10.7}]}, "ground_state": {"method": "r²SCAN+rVV10", "program": "dft", "energy_above_hull_meV_per_atom": 3}, "notes_on_the_results": {"notes": ["By their coarse meshes of k-points, the list's energies can be several meV off.", "Spins are opposed in all of the Cu–Cu pairs at 3.99 Å and in none at 5.65 Å. The spins form alternating (110) layers, 2.8 Å apart. The pairs that O bridges at over 140° are Cu–O–Cu at 3.99 Å (180°), all opposed.", "This is the lowest state found from seven collinear starts. The list's distances and energies, per Cu, are from rougher runs with fewer k-points, on the structure relaxed from parallel spins. With the two compared states relaxed and with the full k-points, this state lies 78 meV per Cu below the state without moments. In the list, the states at −0.1, 0 and +10.7 are metals."]}}